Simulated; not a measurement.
{"formula": "ZnTiNb2O8", "space_group": "P2", "property": "Bader charges", "method": {"name": "r²SCAN, with Bader's analysis of the density", "program": "our DFT code", "known_error": "In our tests on over 100 crystals, our DFT code's and VASP's mean charges of an element differed by 0.01 e in the median, and by about 0.3 e at most, in perchlorates, where our DFT code's match a calculation with all the electrons."}, "notes": ["Sites are numbered by element in the order of the structure's list, and are given only where an element's atoms differ by 0.05 e or more.", "A Bader charge is not an oxidation state: in a salt it's usually smaller, and in an alloy it also counts how the atoms share the space.", "Our own script averages the atoms' charges, and gives any maximum of the density on a bond between two like atoms of a non-metal or metalloid to those atoms.", "The remaining notes are on the crystal's structure and ground state.", "The gap in r²SCAN is typically 20 to 30% too narrow, by our tests."], "structure": {"cell": {"a": 4.699, "b": 5.687, "c": 4.958, "beta": 91.54}, "sites": [["Zn", "1a", 0, 0, 0], ["Ti", "1c", 0.5, 0.4727, 0], ["Nb", "1b", 0, 0.6172, 0.5], ["Nb", "1d", 0.5, 0.1098, 0.5], ["O", "2e", 0.2255, 0.9125, 0.3399], ["O", "2e", 0.2428, 0.6777, 0.8198], ["O", "2e", 0.2627, 0.4213, 0.3197], ["O", "2e", 0.291, 0.2021, 0.8141]], "relaxed_in": "r²SCAN", "starting_structure": "a calculated one from the Materials Project"}, "values": {"mean_charges_e": {"Zn": 1.43, "Ti": 2.38, "Nb": 2.88, "O": -1.2}, "charges_of_unlike_sites_e": {"Nb1": 2.91, "Nb2": 2.85}, "mean_basin_volumes_Å3": {"Zn": 8.9, "Ti": 6.9, "Nb": 9.1, "O": 12.3}}, "ground_state": {"method": "r²SCAN", "program": "our DFT code", "energy_above_hull_meV_per_atom": 23, "magnetic_order": "none"}, "run_times": {"this_property": ["Our DFT code, r²SCAN single point with Bader charges (12 atoms, 300 k-points): 24 s on 4 vCPUs (AMD EPYC)."]}}